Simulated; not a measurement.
{"formula": "Ir2AuGa2", "space_group": "P4/mbm", "property": "Mössbauer parameters", "of": {"nucleus": "197Au"}, "method": {"name": "r²SCAN", "program": "dft", "known_error": "Those of linear gold(I) were 11 to 38% too small, and those of square-planar gold(III) up to 1.9 mm/s off, most of all where the measured one is near zero."}, "notes": ["Spin–orbit coupling is left out, which can move the gradients at and beside Ir and Au. In our tests it moved some heavy elements' by next to nothing, and Bi's in Bi₂Se₃ by over half."], "values": {"sites": {"Au": {"isomer_shift_mm_per_s": null, "quadrupole_splitting_mm_per_s": 1.17, "Vzz_1e21_V_per_m2": 11.0, "asymmetry": 0, "Vzz_axis": "along c (towards a neighbouring Au)"}}}, "structure": {"cell": {"a": 7.229, "c": 2.92}, "sites": [["Ir", "4g", 0.1431, 0.6431, 0], ["Au", "2a", 0, 0, 0], ["Ga", "4h", 0.3453, 0.8453, 0.5]], "relaxed_in": "r²SCAN", "starting_structure": "a calculated one from the Alexandria database"}, "ground_state": {"method": "r²SCAN", "program": "dft", "energy_above_hull_meV_per_atom": 81, "magnetic_order": "none"}, "notes_on_the_results": {"notes": ["The parameters are for atoms at rest. Velocities are for the γ ray of 77.3 keV. The splitting has the sign of eQVzz, for the ground level's tabulated quadrupole moment Q of +547 mb (Stone, IAEA, INDC(NDS)-0833, 2021).", "At Au the isomer shift comes out as +0.72 mm/s.", "By Löwdin's projections in the DFT code, Au's d orbitals hold 9.65 electrons, and dxy + dx²−y² − (dxz + dyz)/2 − dz² is −0.11, with z along the axis of Vzz. These counts move charge from anions to cations, so they compare only between sites with like neighbours, and to about 0.03 electron. A positive imbalance makes Vzz more positive, but uneven p orbitals, which aren't counted, often outweigh it.", "The isomer shift is against a source in Pt, from the density at the nucleus by a straight line that is fitted to the measured shifts of 12 sites. It misses those by nearly a fifth of their range, so the shift isn't given as a value."]}, "run_times": {"this_property": ["r²SCAN single point with electric field gradients (10 atoms, 2,432 k-points): 78 s on 4 vCPUs (Intel Xeon).", "r²SCAN single point with electric field gradients on a coarser k-mesh as a check (10 atoms, 1,274 k-points): 28 s on 4 vCPUs (Intel Xeon).", "r²SCAN single point (10 atoms, 550 k-points): 23 s on 4 vCPUs (AMD EPYC).", "Together these used 8.6 vCPU-minutes."]}}